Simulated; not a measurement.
{"material": "amorphous SiO₂/largely crystalline HfO₂ with an oxide layer of 75% Lu and 25% Gd", "family": "dipole layers between amorphous silica and largely crystalline hafnia", "design": {"dopant": "Lu", "codopant": "Gd", "share": 25}, "added_cations_1e14_per_cm2": {"Gd": 1.81, "Lu": 5.44}, "method": "Learned potentials made this structure. NEP89 quenched the two films, and PET-MAD relaxed them, and then, with every mass set to 25 u, melted the middle of the stack at 5000 K, held it at 3200 K for 4.5 ps, cooled it to 1400 K in 9 ps and then to 100 K, and relaxed it. r²SCAN in VASP at 420 eV (PAW, Γ point, dipole correction) then relaxed it for up to 12 steps, towards 0.12 eV/Å. Atoms tagged 0 stayed where the potentials put them, and those tagged 2 moved as one body. A threshold shift is the vacuum step of a blank, which is the same stack with a layer of HfO₂, less this stack's. The learned potential is poor for open 4f shells, so it melted Y in place of Gd, and only the DFT relaxation tells the two apart. There Gd is trivalent, with its 4f electrons held in the core, so their levels are left out of the gap. Our DFT code has no PAW file of Eu, Gd or Yb with 4f in the core, so VASP calculated these cells. The undoped ones are our DFT code's.", "check_against_measurements": "This method missed its check: for six elements, differences between mean shifts were 0.32 V off, where 0.25 was allowed and predicting no change gives 0.44. That supports a large change's direction, and not its size. The other quantities are unchecked. Measured with Gd alone, in other stacks: about −0.35 V from a cap of unknown dose, though +0.11 V without the gate's silicon overlayer (Caraveo-Frescas et al., Applied Physics Letters, 2012). No measured shift was compared for Lu.", "limits": "There is no silicon channel, gate metal or fixed charge, and the layer was put at the interface by hand. The potentials have no explicit long-range electrostatics. PET-MAD's energies favour large dipoles more than r²SCAN's do, so it probably exaggerates differences between layers. The slab's free faces can set its gap. The melt's height is fixed by an assumed volume for each oxide, which the added thickness mostly repeats.", "note": "This is one small glass. Its step scatters from glass to glass by 0.6 to 1.2 V, depending on the layer, so only the mean of many is a prediction. A state's shares are of its weight inside VASP's PAW spheres, and another division would give other shares.", "zero_of_the_shifts": "The blank only adds HfO₂ to HfO₂, which should shift nothing, yet its vacuum step lies 0.26 ± 0.05 V from that of the stack with no layer, for an unknown cause. So the zero of these shifts is unsure by about that much, and those from the blank were mostly more negative than the measured ones.", "threshold_shift_of_all_cells_V": {"mean": -0.373, "standard_error": 0.072, "cells": 128, "mean_from_the_stack_with_no_layer": -0.108}, "r2SCAN": {"vacuum_step_hafnia_less_silica_eV": -0.188, "slab_gap_eV": 3.954, "highest_filled_state_shares": {"O": 0.91, "Si": 0.0, "Hf": 0.07, "Gd": 0.01, "Lu": 0.01}, "lowest_empty_state_shares": {"O": 0.22, "Si": 0.0, "Hf": 0.76, "Gd": 0.0, "Lu": 0.01}, "threshold_shift_V": -1.673, "largest_force_left_eV_per_angstrom": 1.813, "dopants": {"Gd": {"effective_coordination_number": 5.68, "oxygen_bond_angstrom": 2.355, "share_of_its_oxygens_on_Si": 0.25, "share_of_its_oxygens_on_Hf": 0.83}, "Lu": {"effective_coordination_number": 5.47, "oxygen_bond_angstrom": 2.193, "share_of_its_oxygens_on_Si": 0.56, "share_of_its_oxygens_on_Hf": 0.56}}, "Si_O_Si_bridges": 38, "oxygens_on_one_Si": 20, "O_O_bonds": 0}, "structure_from_the_learned_potentials": {"cell_angstrom": [10.5, 10.5, 29.0], "elements": "O O O O Si O Si O O O O O Si O O Si Si Si O Si Si O O O Si O Si O O Si O O O Si O O O O O Si Si O O Si O O O O O Si Si O O O O O O Si Si O Si O O O Si Si O O Si O O Si O Hf Hf O O O O O O O O O O O O Hf O O Hf Hf O O O Hf Hf O O Hf O Hf Hf O Hf Hf Hf Hf O O Hf O Hf O O O O O O O O O O Hf O O O O Hf Hf Hf Hf O O O O Hf O Hf O O Hf O O O Gd O O Lu O O Gd O O Lu O O Lu Lu Lu O Lu O O", "tags": "01001111001000010100011011110001001000001110110010001011111100011010110121211222221112211222122211121112112111222212111121112122211212222221211111111111111111111111", "positions_angstrom": [[7.958, 3.794, 7.728], [6.008, 8.358, 10.047], [5.118, 6.359, 5.428], [9.864, 5.05, 6.177], [2.872, 9.762, 9.658], [0.756, 2.9, 9.8], [3.401, 4.383, 11.077], [6.59, 9.933, 12.458], [9.252, 0.925, 7.879], [0.346, 1.408, 5.746], [4.456, 3.265, 11.611], [6.62, 9.999, 7.742], [1.799, 3.466, 8.69], [5.679, 4.941, 7.516], [5.818, 0.955, 5.569], [10.345, 6.88, 12.322], [1.825, 1.175, 6.424], [6.691, 9.001, 13.791], [1.164, 7.209, 6.634], [4.845, 2.131, 6.119], [5.746, 4.946, 5.884], [6.256, 3.849, 9.78], [6.697, 2.085, 11.807], [1.703, 10.051, 6.429], [0.874, 1.478, 10.619], [6.547, 7.411, 13.406], [4.69, 5.115, 15.941], [6.552, 4.816, 12.112], [5.318, 7.782, 7.757], [0.31, 5.913, 7.208], [3.46, 8.271, 6.083], [2.274, 4.482, 12.213], [8.858, 8.914, 8.908], [5.643, 9.071, 8.691], [2.879, 8.885, 11.016], [2.117, 8.838, 8.508], [7.311, 4.863, 5.419], [4.976, 3.59, 5.367], [1.847, 2.175, 7.712], [2.095, 8.552, 6.909], [9.083, 7.357, 9.468], [9.35, 7.384, 13.503], [7.723, 0.404, 10.174], [9.296, 1.217, 6.25], [3.9, 6.528, 15.602], [3.1, 3.975, 9.514], [4.357, 10.012, 9.009], [9.771, 6.56, 8.234], [7.805, 6.456, 9.774], [6.4, 3.652, 8.2], [5.002, 7.804, 6.157], [8.697, 2.614, 5.673], [9.996, 7.41, 10.818], [8.28, 0.032, 5.7], [10.258, 0.378, 10.187], [8.696, 0.81, 12.726], [4.218, 5.811, 11.06], [9.007, 0.007, 9.235], [7.437, 0.64, 11.758], [10.056, 5.234, 12.432], [6.719, 10.214, 6.104], [3.318, 1.574, 5.846], [5.481, 2.404, 7.629], [0.776, 1.964, 12.147], [1.643, 0.533, 14.574], [8.514, 4.124, 6.231], [2.246, 0.699, 10.095], [6.064, 8.851, 5.48], [6.041, 3.469, 11.402], [5.576, 4.85, 14.624], [1.253, 4.799, 7.941], [2.45, 8.66, 12.555], [6.374, 2.378, 21.809], [8.843, 9.556, 19.375], [7.839, 2.376, 23.202], [0.136, 0.037, 14.933], [10.37, 4.244, 19.961], [1.121, 5.879, 21.812], [1.122, 9.383, 21.809], [1.124, 2.382, 21.819], [9.097, 9.392, 21.611], [3.886, 7.632, 23.568], [10.202, 0.637, 19.819], [7.555, 5.277, 18.945], [2.535, 8.486, 19.095], [6.692, 4.124, 23.631], [3.849, 9.393, 21.612], [0.785, 3.685, 13.322], [3.385, 4.141, 16.102], [3.884, 4.13, 23.578], [5.262, 7.627, 22.102], [7.844, 5.876, 23.2], [2.638, 0.18, 15.86], [1.447, 7.631, 23.621], [9.1, 2.38, 21.619], [5.256, 0.629, 22.101], [3.918, 2.251, 19.526], [8.119, 7.644, 19.534], [1.536, 8.023, 16.225], [0.006, 0.632, 22.104], [5.132, 0.67, 20.046], [6.491, 6.896, 18.475], [4.258, 9.531, 19.264], [6.697, 7.627, 23.627], [2.397, 6.755, 20.008], [6.737, 9.808, 16.626], [7.844, 9.38, 23.198], [2.51, 2.346, 16.854], [7.245, 10.26, 18.556], [4.906, 9.109, 17.391], [2.594, 5.879, 23.198], [6.371, 9.378, 21.812], [2.592, 2.38, 23.206], [9.131, 4.131, 23.575], [3.013, 0.457, 18.561], [1.44, 0.629, 23.63], [5.602, 5.31, 17.285], [9.764, 9.141, 17.676], [10.115, 6.032, 17.439], [4.573, 2.417, 17.62], [9.131, 0.628, 23.576], [2.141, 10.078, 13.332], [2.549, 5.665, 18.563], [9.44, 5.941, 19.375], [6.688, 0.629, 23.627], [0.712, 4.988, 14.883], [3.882, 0.632, 23.574], [1.443, 4.133, 23.633], [0.009, 7.632, 22.099], [0.079, 2.462, 18.834], [9.691, 4.223, 16.197], [0.008, 4.128, 22.107], [5.246, 3.766, 19.912], [9.098, 5.882, 21.615], [9.136, 7.633, 23.568], [3.851, 5.876, 21.615], [2.593, 9.383, 23.196], [3.849, 2.384, 21.62], [5.256, 4.125, 22.106], [0.344, 7.341, 20.01], [6.373, 5.875, 21.816], [8.922, 0.991, 14.652], [5.102, 7.615, 19.837], [7.472, 1.093, 16.001], [7.333, 7.872, 16.925], [9.469, 7.69, 15.898], [8.0, 9.354, 14.776], [3.672, 8.032, 13.399], [1.329, 9.757, 17.652], [8.438, 5.614, 15.485], [2.109, 2.801, 19.01], [6.55, 3.449, 18.193], [5.542, 9.437, 14.874], [8.885, 3.136, 17.758], [4.776, 6.211, 13.194], [0.734, 1.296, 17.317], [1.805, 2.173, 14.623], [1.877, 5.803, 16.561], [3.608, 8.664, 15.544], [7.989, 5.686, 13.486], [9.514, 2.954, 14.543], [5.813, 6.348, 9.635], [0.956, 3.737, 17.09], [1.296, 7.526, 12.645]]}, "structure_after_r2SCAN": {"cell_angstrom": [10.5, 10.5, 29.0], "elements": "O O O O Si O Si O O O O O Si O O Si Si Si O Si Si O O O Si O Si O O Si O O O Si O O O O O Si Si O O Si O O O O O Si Si O O O O O O Si Si O Si O O O Si Si O O Si O O Si O Hf Hf O O O O O O O O O O O O Hf O O Hf Hf O O O Hf Hf O O Hf O Hf Hf O Hf Hf Hf Hf O O Hf O Hf O O O O O O O O O O Hf O O O O Hf Hf Hf Hf O O O O Hf O Hf O O Hf O O O Gd O O Lu O O Gd O O Lu O O Lu Lu Lu O Lu O O", "tags": "01001111001000010100011011110001001000001110110010001011111100011010110121211222221112211222122211121112112111222212111121112122211212222221211111111111111111111111", "positions_angstrom": [[7.958, 3.794, 7.728], [6.035, 8.355, 10.036], [5.118, 6.359, 5.428], [9.864, 5.05, 6.177], [2.886, 9.738, 9.659], [0.771, 2.873, 9.793], [3.444, 4.421, 11.002], [6.718, 9.982, 12.338], [9.252, 0.925, 7.879], [0.346, 1.408, 5.746], [4.505, 3.348, 11.627], [6.62, 9.999, 7.742], [1.799, 3.466, 8.69], [5.679, 4.941, 7.516], [5.818, 0.955, 5.569], [10.387, 6.811, 12.292], [1.825, 1.175, 6.424], [6.858, 9.043, 13.654], [1.164, 7.209, 6.634], [4.845, 2.131, 6.119], [5.746, 4.946, 5.884], [6.266, 3.848, 9.759], [6.763, 2.172, 11.816], [1.703, 10.051, 6.429], [0.912, 1.44, 10.598], [6.642, 7.464, 13.259], [5.064, 5.124, 15.762], [6.619, 4.938, 11.96], [5.318, 7.782, 7.757], [0.31, 5.913, 7.208], [3.46, 8.271, 6.083], [2.238, 4.496, 12.034], [8.858, 8.914, 8.908], [5.643, 9.071, 8.691], [2.883, 8.793, 10.956], [2.117, 8.838, 8.508], [7.311, 4.863, 5.419], [4.976, 3.59, 5.367], [1.847, 2.175, 7.712], [2.095, 8.552, 6.909], [9.135, 7.369, 9.479], [9.349, 7.336, 13.421], [7.777, 0.518, 10.12], [9.296, 1.217, 6.25], [4.243, 6.531, 15.43], [3.151, 3.951, 9.453], [4.357, 10.012, 9.009], [9.771, 6.56, 8.234], [7.861, 6.471, 9.788], [6.4, 3.652, 8.2], [5.002, 7.804, 6.157], [8.697, 2.614, 5.673], [10.106, 7.38, 10.783], [8.28, 0.032, 5.7], [10.321, 0.322, 10.148], [8.794, 0.919, 12.655], [4.25, 5.851, 10.997], [9.038, 0.007, 9.222], [7.525, 0.742, 11.708], [10.054, 5.18, 12.429], [6.719, 10.214, 6.104], [3.318, 1.574, 5.846], [5.481, 2.404, 7.629], [0.824, 1.914, 12.118], [1.82, 0.512, 14.465], [8.514, 4.124, 6.231], [2.29, 0.683, 10.083], [6.064, 8.851, 5.48], [6.087, 3.534, 11.384], [6.097, 5.025, 14.488], [1.253, 4.799, 7.941], [2.497, 8.59, 12.506], [6.791, 2.282, 21.561], [9.208, 9.498, 19.182], [8.256, 2.279, 22.953], [0.307, 0.043, 14.844], [10.792, 4.173, 19.747], [1.538, 5.782, 21.564], [1.538, 9.286, 21.56], [1.541, 2.285, 21.57], [9.514, 9.295, 21.363], [4.302, 7.536, 23.32], [10.633, 0.528, 19.598], [7.965, 5.188, 18.694], [2.924, 8.356, 18.906], [7.108, 4.027, 23.383], [4.265, 9.296, 21.364], [0.87, 3.658, 13.226], [3.76, 4.132, 15.802], [4.3, 4.034, 23.33], [5.678, 7.53, 21.854], [8.261, 5.779, 22.952], [2.89, 0.13, 15.682], [1.863, 7.535, 23.373], [9.516, 2.283, 21.371], [5.672, 0.532, 21.853], [4.31, 2.128, 19.285], [8.537, 7.561, 19.276], [1.877, 7.985, 16.118], [0.422, 0.535, 21.855], [5.537, 0.575, 19.818], [6.905, 6.808, 18.263], [4.621, 9.428, 19.117], [7.114, 7.53, 23.379], [2.789, 6.623, 19.782], [7.005, 9.778, 16.485], [8.261, 9.284, 22.95], [2.858, 2.367, 16.629], [7.598, 10.173, 18.383], [5.208, 9.064, 17.212], [3.01, 5.782, 22.95], [6.788, 9.281, 21.564], [3.009, 2.283, 22.958], [9.548, 4.034, 23.327], [3.357, 0.329, 18.498], [1.856, 0.532, 23.382], [5.927, 5.263, 17.134], [10.114, 9.138, 17.491], [10.523, 5.989, 17.269], [4.867, 2.328, 17.356], [9.548, 0.531, 23.328], [2.209, 10.04, 13.199], [2.993, 5.554, 18.331], [9.831, 5.856, 19.184], [7.105, 0.532, 23.379], [1.007, 4.978, 14.751], [4.298, 0.535, 23.326], [1.86, 4.036, 23.384], [0.426, 7.535, 21.851], [0.501, 2.391, 18.672], [10.052, 4.2, 16.112], [0.424, 4.032, 21.859], [5.652, 3.64, 19.671], [9.515, 5.785, 21.367], [9.552, 7.536, 23.32], [4.268, 5.78, 21.367], [3.009, 9.287, 22.948], [4.265, 2.287, 21.372], [5.673, 4.028, 21.858], [0.742, 7.236, 19.786], [6.789, 5.778, 21.568], [9.107, 1.001, 14.572], [5.537, 7.524, 19.618], [7.686, 1.122, 15.946], [7.651, 7.853, 16.712], [9.838, 7.663, 15.751], [8.189, 9.416, 14.602], [3.767, 8.011, 13.316], [1.669, 9.724, 17.567], [8.736, 5.542, 15.464], [2.516, 2.718, 18.791], [6.946, 3.317, 17.934], [5.74, 9.482, 14.749], [9.315, 3.028, 17.6], [4.896, 6.254, 13.113], [1.15, 1.255, 17.137], [2.019, 2.147, 14.473], [2.224, 5.775, 16.381], [3.87, 8.664, 15.434], [7.963, 5.645, 13.569], [9.724, 2.947, 14.474], [5.895, 6.36, 9.663], [1.352, 3.728, 16.929], [1.338, 7.457, 12.664]]}, "run_times": ["melt and quench of 2 cells with the learned potential PET-MAD, 64 runs (164 atoms): 4,223 to 5,994 s each on 4 vCPUs (AMD EPYC).", "r²SCAN relaxation in VASP, 128 runs (164 atoms): 2,207 to 19,687 s each on 16 vCPUs (AMD EPYC, Intel Xeon).", "HSE06 single point in VASP, 4 runs (164 atoms): 1,446 to 2,193 s each on 16 vCPUs (AMD EPYC)."]}